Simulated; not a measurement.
{"formula": "Sr2CdAs2", "space_group": "Cmc2_1", "property": "Pockels effect", "method": {"name": "r²SCAN perturbation theory for χ⁽²⁾, the Raman tensors and the Born charges, and r²SCAN+rVV10 finite displacements for the vibrations at Γ, in a clamped cell at 0 K and at low optical frequency", "program": "The DFT code, with our own scripts for combining those by Veithen, Gonze and Ghosez's formula", "known_error": "In our tests on three crystals whose gaps in r²SCAN are under 1.5 eV, CdSe's r was 0.9 times the measured one, GaAs's 1.4 times, and CuCl's had the wrong sign."}, "notes": ["r is in Voigt's notation, with x, y and z along a, b and c. Symmetry gives the entries that aren't listed, and all change sign in the inverted crystal.", "Each largest value is over all polarisations of the light and directions of the field. The field's sense, which isn't given, is the one that makes r positive, and its parts' signs follow that.", "A field E changes the refractive index n by −n³rE/2."], "caution": "The crystal's structure or ground state is in some doubt; see the notes after the results.", "structure": {"cell": {"a": 4.446, "b": 16.887, "c": 7.595}, "sites": [["Sr", "4a", 0, 0.0344, 0], ["Sr", "4a", 0, 0.203, 0.3416], ["Cd", "4a", 0, 0.4044, 0.1565], ["As", "4a", 0, 0.1752, 0.7485], ["As", "4a", 0, 0.437, 0.7938]], "relaxed_in": "r²SCAN+rVV10", "starting_structure": "a measured one from the Crystallography Open Database"}, "values": {"largest_r_pm_per_V": 1.01, "largest_n3r_pm_per_V": 26.0, "largest_n3r_over_the_permittivity_along_the_field_pm_per_V": 1.68, "of_the_largest_r": {"light_polarised": "along c", "field": "along c", "electrons_part_pm_per_V": 1.26, "ions_part_pm_per_V": -0.25, "clamped_permittivity_along_the_field": 15.5, "vibrations_that_give_most": [{"frequency_cm-1": 158, "part_pm_per_V": -0.82, "kinetic_energy": "77% on As and 20% on Sr"}, {"frequency_cm-1": 100, "part_pm_per_V": 0.46, "kinetic_energy": "71% on Sr, 17% on As and 12% on Cd"}, {"frequency_cm-1": 146, "part_pm_per_V": 0.2, "kinetic_energy": "56% on As and 40% on Sr"}]}, "r_pm_per_V": {"r33": 1.01, "r13": 0.37, "r42": -0.26, "r23": 0.25, "r51": -0.15}, "electrons_parts_pm_per_V": {"r33": 1.26, "r13": -0.18, "r42": 0.17, "r23": 0.17, "r51": -0.19}, "ions_parts_pm_per_V": {"r33": -0.25, "r13": 0.55, "r42": -0.44, "r23": 0.08, "r51": 0.04}, "refractive_indices_for_light_polarised": {"along a": 2.993, "along b": 2.97, "along c": 2.949}}, "ground_state": {"method": "r²SCAN+rVV10", "program": "dft", "energy_above_hull_meV_per_atom": 0, "magnetic_order": "none"}, "notes_on_the_results": {"notes": ["The electrons' response keeps r²SCAN's own gap, which is about 1.0 eV on its k-mesh, though a mesh can miss the band edges. The cell is clamped, as above its acoustic resonances, so the part that a piezoelectric strain adds is left out.", "The product n³r is largest for about the same light and field as r.", "The ratio of n³r to the clamped permittivity along the field is largest for about the same light and field as r.", "The remaining notes are on the crystal's structure and ground state.", "At its size, the gap in r²SCAN+rVV10 is typically 20 to 40% too narrow, by our tests, and can be under half the real one."]}, "run_times": {"this_property": ["r²SCAN DFPT Raman tensors and χ⁽²⁾ with their ground state (10 atoms, 75 k-points, 1,568-point k-mesh for the density and further k-points of its own for the field's response): 15 min on 16 vCPUs (AMD EPYC).", "r²SCAN+rVV10 finite-difference Γ-point phonons with their ground state (10 atoms, 80 k-points): 89 s on 16 vCPUs (AMD EPYC).", "r²SCAN DFPT permittivity and Born charges with their ground state (10 atoms, 80 k-points, 640-point k-mesh for the density and further k-points of its own for the field's response): 2.4 min on 16 vCPUs (AMD EPYC).", "Together these used 5.0 vCPU-hours."]}}